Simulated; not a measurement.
{"formula": "KGaSnSe4", "space_group": "I222", "property": "relaxed structure and ground state", "method": {"name": "r²SCAN", "program": "VASP 6.6.1", "in_general": "The crystal is relaxed with density functional theory in VASP, a plane-wave PAW code, using r²SCAN, a meta-GGA functional, with spin. DFT starts from a learned potential's guess (PET-MAD or PET-OMat) where that lies near the starting structure, and from the starting structure too where the guess goes far. A few collinear magnetic orders are tried wherever a moment survives, and the relaxation keeps the starting symmetry unless such an order lowers it. All this is at 0 K, for perfectly ordered crystals, without zero-point energy, spin–orbit coupling, a Hubbard U or long-range dispersion forces. VASP gives the energies, forces and stresses, and our own optimiser moves the atoms and the cell, with the stress corrected for the finite cutoff.", "caveats": ["The real crystal is tetragonal, of the TlSe type, with Ga and Sn mixed on one site and half its K sites empty. This is an ordered model of it, in I222."]}, "structure": {"cell": {"a": 6.467, "b": 8.315, "c": 8.296}, "sites": [["K", "2a", 0, 0, 0], ["Ga", "2c", 0, 0, 0.5], ["Sn", "2d", 0, 0.5, 0], ["Se", "8k", 0.2371, 0.1631, 0.6587]], "relaxed_in": "r²SCAN", "starting_structure": "a guess, made by ordering the partly filled sites of an entry of the Crystallography Open Database", "before_relaxation": {"space_group": "I222", "cell": {"a": 6.403, "b": 8.186, "c": 8.186}, "sites": [["K", "2a", 0, 0, 0], ["Ga", "2c", 0, 0, 0.5], ["Sn", "2d", 0, 0.5, 0], ["Se", "8k", 0.235, 0.1625, 0.6625]]}}, "values": {"volume_Å3_per_atom": 31.87, "density_g_per_cm3": 4.05, "formation_energy_eV_per_atom": -0.839, "cohesive_energy_eV_per_atom": 3.27, "band_gap_eV": 2.08, "least_direct_gap_eV": 2.08, "magnetic_order": "none"}, "notes_on_the_results": {"notes": ["Relaxed KGaSnSe₄: space group I222, 7 atoms in the primitive cell, 31.87 Å³ per atom, 4.05 g/cm³", "Neighbours: K has 8 Se (4 at 3.49 and 4 at 3.53 Å). Ga has 4 Se at 2.43 Å [GaSe₄ tetrahedron, angles 102 to 115°]. Sn has 4 Se at 2.54 Å [SnSe₄ tetrahedron, angles 96 to 118°]. Se has 1 Ga at 2.43 Å, 1 Sn at 2.54 Å (Ga–Se–Sn 81°) and 2 K at 3.49 and 3.53 Å. The shortest Ga–Sn distance is 3.23 Å.", "Formation energy: −0.839 eV per atom, from bcc K (space group Im-3m), α-Ga (space group Cmce), grey Sn (space group Fd-3m) and trigonal Se (space group P3_121).", "Magnetism: no moments survive from a start with parallel spins.", "Band gap (r²SCAN): 2.08 eV, direct, at the zone-boundary point k = (0, 1, 0). Here k is in the reciprocal axes of the conventional cell."]}, "run_times": {"this_calculation": ["The learned potential PET-MAD, first guess at the structure, which DFT may not use (7 atoms): 12 s on 4 vCPUs (AMD EPYC).", "VASP, r²SCAN single point, 2 runs (7 atoms): 5.9 min (96 k-points) and 6.4 min (3×3×3 k-mesh, spin-polarised, light settings) on 4 vCPUs (AMD EPYC).", "The learned potential PET-OMat, finite-difference Hessian to precondition DFT's relaxation (7 atoms): 11 s on 4 vCPUs (AMD EPYC).", "VASP, r²SCAN relaxation (7 atoms, 3×3×3 k-mesh, 3 steps): 7.2 min on 4 vCPUs (AMD EPYC).", "VASP, r²SCAN single point with band energies (7 atoms, 45 k-points, bands at 61 k-points): 12 min on 4 vCPUs (AMD EPYC).", "Together these used 2.1 vCPU-hours."]}}